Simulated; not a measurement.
{"formula": "Rh7Zn", "space_group": "Fm-3m", "property": "electric field gradients and quadrupole couplings", "method": {"name": "r²SCAN", "program": "dft", "known_error": "In our tests on 74 crystals, 83 quadrupole couplings of various elements lay typically 10% from the measured ones, and within 25% four times in five, though small ones can be far off."}, "notes": ["The gradients are for atoms at rest. Vzz is the tensor's principal value of largest size. A site's number counts its element's sites in the structure's order."], "caution": "Some of these results are doubtful; see the notes after them.", "values": {"sites": {"Rh1": {"Vzz_1e21_V_per_m2": 0.0}, "Rh2": {"Vzz_1e21_V_per_m2": -4.87, "asymmetry": 0.95, "Vzz_axis": "along ⟨110⟩ (towards a neighbouring Zn)"}, "Zn": {"Vzz_1e21_V_per_m2": 0.0}}}, "structure": {"cell": {"a": 7.59}, "sites": [["Rh", "4a", 0, 0, 0], ["Rh", "24d", 0, 0.25, 0.25], ["Zn", "4b", 0.5, 0.5, 0.5]], "relaxed_in": "r²SCAN", "starting_structure": "a calculated one from the Alexandria database"}, "ground_state": {"method": "r²SCAN", "program": "dft", "energy_above_hull_meV_per_atom": 15, "magnetic_order": "none"}, "notes_on_the_results": {"notes": ["By Löwdin's projections, Rh2's d orbitals hold 8.25 electrons, and dxy + dx²−y² − (dxz + dyz)/2 − dz² is −0.24, with z along the axis of Vzz. These counts move charge from anions to cations, so they compare only between sites with like neighbours, and to about 0.03 electron. A positive imbalance makes Vzz more positive, but uneven p orbitals, which aren't counted, often outweigh it.", "Where the asymmetry is near 1, Vzz's sign and axis say little."]}, "run_times": {"this_property": ["r²SCAN single point with electric field gradients, 2 runs (8 atoms): 13 s (12×12×12 k-mesh) and 19 s (15×15×15 k-mesh) on 4 vCPUs (AMD EPYC).", "r²SCAN single point (8 atoms, 9×9×9 k-mesh): 12 s on 4 vCPUs (AMD EPYC).", "Together these used 2.9 vCPU-minutes."]}}